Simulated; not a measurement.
{"formula": "HfFe4P12", "space_group": "Im-3", "property": "Bader charges", "method": {"name": "r²SCAN, with Bader's analysis of the density", "program": "our DFT code", "known_error": "In our tests on over 100 crystals, our DFT code's and VASP's mean charges of an element differed by 0.01 e in the median, and by about 0.3 e at most, in perchlorates, where our DFT code's match a calculation with all the electrons."}, "notes": ["A Bader charge is not an oxidation state: in a salt it's usually smaller, and in an alloy it also counts how the atoms share the space.", "Our own script averages the atoms' charges, and gives any maximum of the density on a bond between two like atoms of a non-metal or metalloid to those atoms.", "Electrons between the atoms, as in an electride, count as an atom's unless the density has a maximum there.", "The values leave out spin–orbit coupling.", "The remaining notes are on the crystal's structure and ground state.", "r²SCAN puts the magnetic metals Cr, Fe and Co too low in energy beside many of their compounds, so one that has been made can seem unstable, most of all where that element is among its competing phases."], "values": {"mean_charges_e": {"Hf": 1.97, "Fe": 0.25, "P": -0.25}, "mean_basin_volumes_Å3": {"Hf": 13.3, "Fe": 9.8, "P": 14.7}}, "structure": {"cell": {"a": 7.712}, "sites": [["Hf", "2a", 0, 0, 0], ["Fe", "8c", 0.25, 0.25, 0.25], ["P", "24g", 0, 0.1483, 0.3476]], "relaxed_in": "r²SCAN", "starting_structure": "a calculated one from the Alexandria database"}, "ground_state": {"method": "r²SCAN", "program": "our DFT code", "energy_above_hull_meV_per_atom": 86, "magnetic_order": "none"}, "run_times": {"this_property": ["Our DFT code, r²SCAN single point with Bader charges (17 atoms, 8×8×8 k-mesh): 75 s on 4 vCPUs (Intel Xeon)."]}}